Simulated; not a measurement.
{"title": "Electromigration: the electrons' wind on Zr as it jumps into a vacancy of ZrSi2", "method": "Plane-wave PAW DFT, at 570 eV with a Fermi–Dirac smearing of 0.1 eV and no spin–orbit coupling, in a cell of 120 sites at the cold lattice. r²SCAN relaxed this named jump's ends, from shaken starts, and its path, by a nudged elastic band of five images that also tried three routes to the side, and searched its start and top for lower electronic states. Other routes through the crystal weren't searched here. On a spline through that band, and with no further relaxation, 17 images (half of them by symmetry) gave self-consistent Hamiltonians on 4×4×4 k-points, which the program projected on s, p and d orbitals on 2×2×2. The highest energy is that of a parabola through the top three. The wind is from our own script, and not from that program. It sets each Hamiltonian into the infinite crystal, solves for the scattered waves at the Fermi level (broadened by 0.06 eV) to all orders, fills them as a current would with one relaxation time for all, and sums their work on the atom and its yielding neighbours. Between images it interpolates the Hamiltonians by a cubic, and takes more points of that wherever the force peaks. PBEsol, RPBE and LAK take the same path, scaled to each one's own volume of the crystal, and start from the same spin state. This is a jump in the bulk, whereas atoms in a thin line mostly move along its boundaries and faces. LAK's energies aren't given.", "our tests": "From cells of 64 sites to ones of 108 or 125, r²SCAN's K changed by 1 to 11% for the own atoms of Al, Cu and Mo, by 9 µΩ·cm (over half of a value near zero) for Rh's, and by 40% for Ni in NiAl. From about 100 sites to twice as many, it changed by 7% for that jump and by 4% for one of Al in CuAl2. Twice as many images changed it by 2% or less for Mn in Cu and Nb in Al3Nb, by 3 and 12 µΩ·cm (17% and nearly all, of values near zero) for Ir in IrAl and Rh in RhSi, and by 6 to 48% for Co in Cu, Rh, Ir, W and Co2Si, whose electronic state seems to switch on the way. A band of 11 images changed it by at most 5% in five crooked jumps, and twice the broadening raised Mo's by 11%. On unrelaxed jumps in PBEsol, a rough second route through the program's own linear response gave the force at the top within about 15% in Cu and Al and 35% in Mo. The single relaxation time is untested, and matters most where electrons and holes nearly cancel.", "lab check": "This method missed its lab check. Against 14 firmly measured effective charges times resistivities, nearly all in noble or simple metals, the main method had the wrong sign in 1 (sodium, whose cold cell distorted), and erred by a factor of 1.7 on average, with a wrong sign counted as tenfold. Against 14 less certain ones it had the wrong sign in 4, and the factor was 3.3. In transition metals its sign was wrong in 3 of 4. Most measurements include the direct force, and laboratories differ severalfold. We found none for Ru, Mo, Rh, Ir, W or a compound.", "host": {"formula": "ZrSi2", "structure": "C49", "space group": "Cmcm (63)", "a, b and c in r²SCAN, Å": [3.689, 14.871, 3.665]}, "jump": {"sites": "from the Zr site to another", "length, Å": 3.67, "in units of a, b and c": [0.0, 0.0, -1.0], "its path, in r²SCAN": "With its copies this jump leads only along chains. The path bends 0.9 Å off the straight line."}, "result": {"about": "K is the current's work over the whole jump, divided by the jump's length, the charge e and the current density. It's negative where the atom is pushed along the electrons' flow, towards the anode, and K over the metal's resistivity is the wind's part of this jump's effective charge Z*. The field's direct force isn't in it. An element's measured Z* combines all the jumps that carry it through the crystal, and a solute's also has the flow of vacancies around it.", "the wind's coefficient K, in µΩ·cm, for a current along the jump": {"r²SCAN": -271, "PBEsol": -296, "RPBE": -275, "LAK": -259}, "K with the Fermi level 0.05 eV lower and higher, in r²SCAN": [-306, -243], "direction": "As calculated, with the current along the jump, the wind pushes it along the electrons' flow in each method, and their range is 13% of their mean. K's real sign may be the opposite, since this method often had the wrong sign against the few, uncertain measurements in transition metals.", "the size of its mean force at 10 MA/cm², in r²SCAN, eV/µm": 0.27, "the highest energy over the start, with no current, eV": {"r²SCAN": 5.24, "PBEsol": 5.41, "RPBE": 4.95}, "rates": {"about": "The common logarithm of (kT/h) exp(−E/kT), per second, for this jump once the vacancy is there, with the highest energy as E. The prefactor is assumed, so it may be a power of ten or two off. In our tests, larger cells changed such barriers by up to 7%, or by up to about 2.5 powers of ten at 105 °C.", "105 °C": {"r²SCAN": -56.9, "PBEsol": -59.2, "RPBE": -53.1}, "400 °C": {"r²SCAN": -26.1, "PBEsol": -27.4, "RPBE": -23.9}}}, "along the path, in r²SCAN": {"the atom's progress along the jump at each image, Å": [-0.02, 0.1, 0.26, 0.45, 0.7, 0.98, 1.27, 1.55, 1.83, 2.11, 2.4, 2.68, 2.96, 3.21, 3.41, 3.56, 3.69], "energy at each image, eV": [0.0, 0.23, 0.89, 2.01, 3.42, 4.52, 5.05, 5.21, 5.24, 5.21, 5.05, 4.52, 3.42, 2.01, 0.89, 0.23, 0.0], "K in each stretch between images, µΩ·cm": [-126, -235, -406, -613, -567, -377, -18, 214, 214, -18, -377, -565, -615, -406, -233, -126], "its nearest atoms in r²SCAN, Å": {"at the start": ["2 Si at 2.67", "2 Si at 2.72", "1 Si at 2.80", "1 Si at 2.81", "2 Si at 2.82", "2 Si at 2.94"], "at the top": ["1 Si at 2.37", "1 Si at 2.41", "1 Si at 2.70", "1 Si at 2.72", "1 Si at 2.73"]}, "the whole defect's resistivity, µΩ·cm per at.%": {"by our script, with Ziman's formula, along the jump": {"at the start": 31.9, "at the middle image": 60.5}, "at the start, as a mean over directions": {"by that formula": 47.4, "by the program's own solver, in r²SCAN": 47.0}}}, "series": ["The electrons' wind on the host atoms in conductors for wiring"], "structures, in r²SCAN": {"crystal": {"primitive vectors, Å": [[0.0, 0.0, -3.6654], [-3.6887, 0.0, 0.0], [-1.8443, 7.4354, 0.0]], "atoms, Å": ["Zr -3.6887 1.575 -0.9164", "Zr -1.8443 5.8604 -2.7491", "Si -1.8443 0.7683 -2.7491", "Si -3.6887 6.6671 -0.9164", "Si -1.8443 3.7137 -0.9164", "Si -3.6887 3.7217 -2.7491"], "supercell, in primitive vectors": [[-2, -2, -1], [2, -2, -1], [2, -3, 1]]}, "the jump's two sites, Å": [[-3.6887, 1.575, -0.9164], [-3.6887, 1.575, -4.5818]], "the atom and its nearest at the start, from its first site": ["Zr 0 0.005 0.025", "Si 1.712 -0.677 -1.909", "Si -1.712 -0.677 -1.91", "Si 1.85 -0.817 1.835", "Si -1.851 -0.816 1.835", "Si 0.001 2.054 -1.891", "Si 0.001 2.158 1.832", "Si 1.839 2.14 0.003", "Si -1.843 2.14 0.003", "Si -1.854 -2.272 -0.046", "Si 1.854 -2.272 -0.046", "Zr 0 -3.137 1.813", "Zr 0 0.002 3.662", "Zr 0 -3.134 -1.829", "Zr -3.681 -0.008 -0.011", "Zr 3.681 -0.009 -0.011", "Si 1.798 2.061 -3.668", "Si -1.801 2.062 -3.668", "Si 1.848 2.14 3.662", "Si -1.851 2.141 3.663"], "the atom and its nearest at the top, from its first site": ["Zr -0.696 0.589 -1.831", "Si 0.334 2.728 -1.835", "Si -2.191 -1.302 -1.834", "Si 1.66 -0.725 -1.832", "Si -1.879 2.145 0.068", "Si -1.878 2.145 -3.731", "Si -3.713 2.159 -1.833", "Si 1.803 2.071 -0.013", "Si 1.804 2.072 -3.656", "Zr -3.691 -0.014 -0.003", "Zr -3.69 -0.014 -3.663", "Si -1.853 -2.461 0.083", "Si -1.853 -2.464 -3.749", "Zr -0.032 -3.166 -1.833", "Zr -1.864 4.297 -1.832", "Si -1.716 -0.755 1.739", "Si -1.716 -0.757 -5.405", "Si 0.023 2.078 1.781", "Si 0.024 2.079 -5.447", "Si 1.811 -2.262 -0.003", "Si 1.811 -2.261 -3.662"]}, "run_times": ["r²SCAN relaxation of the perfect crystal (6 atoms): 23 s on 8 vCPUs (AMD EPYC).", "r²SCAN relaxations and nudged elastic band in the DFT code (119 atoms): 5,753 s on 16 vCPUs (AMD EPYC).", "r²SCAN single points along a jump, with their models in local orbitals, in the DFT code (119 atoms): 4,838 s on 32 vCPUs (Intel Xeon).", "PBEsol stresses of the perfect crystal, for its volume, in the DFT code (6 atoms): 41 s on 8 vCPUs (AMD EPYC).", "PBEsol single points along a jump, with their models in local orbitals, in the DFT code (119 atoms): 6,635 s on 32 vCPUs (Intel Xeon).", "RPBE stresses of the perfect crystal, for its volume, in the DFT code (6 atoms): 40 s on 8 vCPUs (AMD EPYC).", "RPBE single points along a jump, with their models in local orbitals, in the DFT code (119 atoms): 2,485 s on 32 vCPUs (Intel Xeon).", "LAK stresses of the perfect crystal, for its volume, in the DFT code (6 atoms): 53 s on 8 vCPUs (AMD EPYC).", "LAK single points along a jump, with their models in local orbitals, in the DFT code (119 atoms): 3,888 s on 32 vCPUs (AMD EPYC).", "r²SCAN residual resistivity in the DFT code (119 atoms): 482 s on 16 vCPUs (Intel Xeon)."]}